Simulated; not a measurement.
{"formula": "SrAs2Se4", "space_group": "P1", "property": "orbital make-up of the electronic states", "method": {"name": "r²SCAN+rVV10, with Löwdin's projections of the states", "program": "our DFT code", "known_error": "In our tests on 61 crystals, our DFT code and VASP agreed within 0.05 eV on a centre and 1 point on a share nine times in ten, but another choice of orbitals often changes a share by 10 to 60% of itself, and typically moves a centre by 0.1 eV, or by 0.3 for an early metal's d and 0.7 for a metal's p."}, "notes": ["Our DFT code projects the states on free atoms' orbitals, made orthogonal by Löwdin's method, and our own script averages over energy, so counts and shares are approximate.", "A shell's centre is the mean energy of the middle 80% of its filled states, over all its element's atoms, and its marks are the means around their 10% and 90% points. Its count includes its share of the bonds, so a formally empty shell has one too.", "Energies are from the valence-band top, and states are counted down to −17 eV. A shell may have gaps between its marks, so its centre is a mean and needn't be a level. Weight in a distant band can pull a mark far out, and the centre too.", "The shares of the highest filled and the lowest empty state are means over any states that are degenerate with them. Those within 0.3 eV can differ, since a flatter band nearby can outweigh that state.", "The rest of the states lies in shells that aren't named, such as most elements' outer s, or in no orbital, as between the atoms. Most metals' empty p shells aren't projected on, so their neighbours' counts and shares take in part of that weight.", "The empty d shell of Sr is projected on for the shares, and not for the counts.", "The d shell of Sr is wide enough to take in part of the neighbours' states, so its weight in the filled states can be too high.", "These states are calculated without spin–orbit coupling, which would split Se 4p."], "caution": "The crystal's structure or ground state is in some doubt; see the notes after the results.", "values": {"filled_shells": {"As 4s": {"electrons_per_atom": 1.8, "centre_eV": -10.5, "lower_mark_eV": -14.6, "upper_mark_eV": -3.4}, "As 4p": {"electrons_per_atom": 2.9, "centre_eV": null, "lower_mark_eV": null, "upper_mark_eV": -1.5}, "Se 4p": {"electrons_per_atom": 4.6, "centre_eV": -2.25, "lower_mark_eV": -5.4, "upper_mark_eV": -0.5}}, "shares_within_0.3_eV_of_the_valence_band_top_percent": {"Se 4p": 86, "As 4s": 6, "As 4p": 4, "Sr 4d": 2, "the rest": 2}, "shares_within_0.3_eV_of_the_conduction_band_bottom_percent": {"As 4p": 45, "Se 4p": 32, "Sr 4d": 8, "As 4s": 5, "the rest": 9}, "shares_of_the_highest_filled_state_percent": {"Se 4p": 89, "As 4s": 4, "As 4p": 3, "Sr 4d": 2, "the rest": 2}, "shares_of_the_lowest_empty_state_percent": {"As 4p": 47, "Se 4p": 31, "Sr 4d": 7, "As 4s": 5, "the rest": 10}}, "structure": {"cell": {"a": 5.863, "b": 6.089, "c": 6.121, "alpha": 104.9, "beta": 90.38, "gamma": 108.14}, "sites": [["Sr", "1a", 0, 0, 0], ["As", "1a", 0.41, 0.8552, 0.4357], ["As", "1a", 0.7546, 0.4129, 0.2772], ["Se", "1a", -0.0083, 0.8576, 0.4705], ["Se", "1a", 0.3535, 0.4349, 0.3967], ["Se", "1a", 0.4632, 0.8897, 0.0637], ["Se", "1a", 0.8084, 0.4212, 0.905]], "relaxed_in": "r²SCAN+rVV10", "starting_structure": "a calculated one from the Alexandria database"}, "ground_state": {"method": "r²SCAN+rVV10", "program": "our DFT code", "energy_above_hull_meV_per_atom": 72, "magnetic_order": "none"}, "notes_on_the_results": {"notes": ["Part of As 4p lies far down, among the s bands, which pull its lower mark down to −10.6 eV, and can pull its centre too, which comes out at −4.01 eV, so neither is given as a value.", "The remaining notes are on the crystal's structure and ground state.", "At its size, the gap in r²SCAN+rVV10 is typically 20 to 40% too narrow, by our tests, and can be under half the real one."]}, "run_times": {"this_property": ["Our DFT code, r²SCAN+rVV10 single point with density of states, 2 runs (7 atoms, 5×5×5 k-mesh, 10×10×10 k-mesh for the density of states): 54 to 61 s each on 16 vCPUs (AMD EPYC).", "Of these, the runs added for the analysis of the shells (methods run: r²SCAN+rVV10) used 16 vCPU-minutes.", "Of these, the runs added for the analysis of the band edges (methods run: r²SCAN+rVV10) used 14 vCPU-minutes.", "A calculation may also rest on runs that weren't added for it."]}}